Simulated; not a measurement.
{"formula": "Ac2SnAt2", "space_group": "R-3m", "property": "Mössbauer parameters", "of": {"nucleus": "119Sn"}, "method": {"name": "r²SCAN+rVV10", "program": "dft", "known_error": "In our tests its isomer shifts missed 27 measured ones by 0.12 mm/s on average, and its splittings were typically a quarter off, and too large for tin(II)."}, "notes": ["The parameters are for atoms at rest. Velocities are for the γ ray of 23.87 keV. The splitting has the sign of eQVzz, for the excited level's tabulated quadrupole moment Q of −132 mb (Stone, IAEA, INDC(NDS)-0833, 2021).", "The isomer shift is against CaSnO₃ or SnO₂, from the density at the nucleus by a straight line that is fitted to the measured shifts of 27 sites. How well it ranks similar crystals hasn't been tested.", "Spin–orbit coupling is left out, which can move the gradients at and beside Sn and At. In our tests it moved some heavy elements' by next to nothing, and Bi's in Bi₂Se₃ by over half.", "The remaining notes are on the crystal's structure and ground state.", "Nearly all the compounds of At from which the hull is built are copies of like elements' compounds, so a missing competing phase is likelier than usual.", "Spin–orbit coupling, left out unless a result names it, is strong in At. In our r²SCAN tests it raised four astatides' formation energies by 0.2 eV per At atom, lowered KAtF₄'s by as much, and narrowed the astatides' gaps by up to 0.9 eV.", "The ground state's two gaps alone don't show whether spin–orbit coupling has inverted the bands.", "With spin–orbit coupling a gap in r²SCAN+rVV10 is usually too narrow, unless the bands are inverted, so it needn't be nearer the real one than the gap without."], "caution": "The crystal's structure or ground state is in some doubt; see the notes after the results.", "values": {"sites": {"Sn": {"isomer_shift_mm_per_s": 1.88, "quadrupole_splitting_mm_per_s": -0.06, "Vzz_1e21_V_per_m2": 0.75, "asymmetry": 0, "Vzz_axis": "along c"}}}, "structure": {"cell": {"a": 4.829, "c": 33.843}, "sites": [["Ac", "6c", 0, 0, 0.3874], ["Sn", "3a", 0, 0, 0], ["At", "6c", 0, 0, 0.2156]], "relaxed_in": "r²SCAN+rVV10", "starting_structure": "a guess, made by putting other elements into another crystal's structure, with its cell estimated from like compounds, by learned potentials and a fit to DFT's volumes"}, "ground_state": {"method": "r²SCAN+rVV10", "program": "dft", "energy_above_hull_meV_per_atom": 0, "magnetic_order": "none"}, "notes_on_the_results": {"notes": ["By Löwdin's projections, Sn's valence shell holds 1.30 s and 3.25 p electrons, of which the p orbital along the axis of Vzz holds 1.11 electrons, and the two across it 1.07 each on average. These counts move charge from anions to cations, so they compare only between sites with like neighbours, and to about 0.03 electron. In our tests an imbalance of under 0.2 electron followed the gradient poorly. In a few test crystals an s electron was worth about +3.6 mm/s of shift, and a p electron −0.4.", "The remaining notes are on the crystal's structure and ground state.", "At its size, the gap in r²SCAN+rVV10 is typically 20 to 40% too narrow, by our tests, and can be under half the real one."]}, "run_times": {"this_property": ["r²SCAN+rVV10 single point with electric field gradients (5 atoms, 242 k-points): 28 s on 4 vCPUs (Intel Xeon).", "r²SCAN+rVV10 single point (5 atoms, 242 k-points): 38 s on 4 vCPUs (Intel Xeon).", "Together these used 4.4 vCPU-minutes."]}}